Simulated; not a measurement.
{"formula": "CsCdIrBr6", "space_group": "P312", "property": "Mössbauer parameters", "of": {"nucleus": "193Ir"}, "method": {"name": "r²SCAN+rVV10", "program": "dft", "known_error": "These runs use's own PAW data, which differ from the ground state's."}, "notes": ["Spin–orbit coupling is left out, which can move the gradients at and beside Ir. In our tests it moved some heavy elements' by next to nothing, and Bi's in Bi₂Se₃ by over half.", "The remaining notes are on the crystal's structure and ground state.", "In our tests on compounds of Rh, Ir, Pd, Pt or Au with oxygen or a halogen, the gap in r²SCAN+rVV10 was typically 30 to 50% narrower than HSE06's, which may itself be too wide.", "With spin–orbit coupling a gap in r²SCAN+rVV10 is usually too narrow, so it needn't be nearer the real one than the gap without."], "values": {"sites": {"Ir": {"isomer_shift_mm_per_s": -1.94, "quadrupole_splitting_mm_per_s": 0.21, "Vzz_1e21_V_per_m2": 1.38, "asymmetry": 0, "Vzz_axis": "along c"}}}, "structure": {"cell": {"a": 6.804, "c": 8.066}, "sites": [["Cs", "1a", 0, 0, 0], ["Cd", "1d", "1/3", "2/3", 0.5], ["Ir", "1f", "2/3", "1/3", 0.5], ["Br", "6l", 0.3746, 0.0307, 0.6808]], "relaxed_in": "r²SCAN+rVV10", "starting_structure": "a calculated one from the Alexandria database"}, "ground_state": {"method": "r²SCAN+rVV10", "program": "dft", "energy_above_hull_meV_per_atom": 61, "magnetic_order": "none"}, "notes_on_the_results": {"notes": ["The parameters are for atoms at rest. Velocities are for the γ ray of 73 keV. The splitting has the sign of eQVzz, for the ground level's tabulated quadrupole moment Q of +751 mb (Stone, IAEA, INDC(NDS)-0833, 2021).", "By Löwdin's projections in the DFT code, Ir's d orbitals hold 7.78 electrons, and dxy + dx²−y² − (dxz + dyz)/2 − dz² is +0.03, with z along the axis of Vzz. These counts move charge from anions to cations, so they compare only between sites with like neighbours, and to about 0.03 electron. A positive imbalance makes Vzz more positive, but uneven p orbitals, which aren't counted, often outweigh it.", "The isomer shift is against Ir metal, from the density at the nucleus by a straight line that is fitted to the measured shifts of 7 sites. So few sites make the known error itself unsure, and five of them are complex ions, which we calculated in salts of our own choice."]}, "run_times": {"this_property": ["r²SCAN+rVV10 single point with electric field gradients (9 atoms, 150 k-points): 25 s on 4 vCPUs (Intel Xeon).", "r²SCAN+rVV10 single point (9 atoms, 150 k-points): 44 s on 4 vCPUs (Intel Xeon).", "Together these used 4.6 vCPU-minutes."]}}